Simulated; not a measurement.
{"formula": "CuMg2Nb2O8", "space_group": "C2/c", "property": "magnetic ordering temperature, exchange couplings and magnons", "method": {"name": "r²SCAN+U (U = 3 eV on Cu) fit to collinear orders' energies, with a classical Monte Carlo", "program": "The DFT code and UppASD 6.0.2", "known_error": "Our tests had too few crystals with such spins to give its error."}, "notes": ["These values belong to the calculated collinear order, which may well not be the real one, and another order would have others.", "The couplings are from the energies of collinear orders, with the relaxed crystal held. 13 runs were made, in cells of up to 52 atoms. The k-meshes have 16 to 36 points.", "Without a U, this fit gave KCuF₃ five times its measured temperature, so with spins on Cu its temperatures may be far too high.", "The Curie–Weiss temperature is much rougher than an ordering temperature, and can have the wrong sign where couplings compete.", "A coupling's neighbours are the number of such pairs that an atom of its first site has, on average.", "With the same couplings, quantum spins S would have mean-field and Curie–Weiss temperatures (S + 1)/S times as large as these classical ones.", "With a U the couplings and magnons may still be too strong. Classical spins order too low, which can hide that in the temperature.", "The remaining notes are on the crystal's structure and ground state.", "In our tests on ten oxides and oxychlorides of divalent Cu, the gap in r²SCAN with a U missed measured ones by 0.4 eV on average, and was from 1.0 too narrow to 0.4 too wide.", "r²SCAN+U can choose the wrong magnetic order, or give one to a crystal that really has none."], "caution": "Some of these results are doubtful; see the notes after them.", "structure": {"cell": {"a": 18.893, "b": 5.988, "c": 5.094, "beta": 90.99}, "sites": [["Cu", "4e", 0, 0.1514, 0.25], ["Mg", "8f", 0.2292, 0.1402, 0.2466], ["Nb", "8f", 0.1153, 0.3324, 0.7345], ["O", "8f", 0.0574, 0.1325, 0.5632], ["O", "8f", 0.0716, 0.3895, 0.0683], ["O", "8f", 0.1878, 0.3971, 0.4517], ["O", "8f", 0.1902, 0.145, 0.8793]], "relaxed_in": "r²SCAN+U (U = 3 eV on Cu)", "starting_structure": "a calculated one from the Alexandria database"}, "values": {"curie_temperature_K": null, "mean_field_temperature_K": null, "curie_weiss_temperature_K": 13, "model_keeps_the_order": null, "magnon_bandwidth_meV": null, "mean_spins_with_what_they_induce_μB": {"Cu": 1.0}, "chief_couplings": [{"pair": "Cu–Cu", "distance_Å": 3.13, "neighbours": 2, "J_meV": 1.6}, {"pair": "Cu–Cu", "distance_Å": 4.89, "neighbours": 2, "J_meV": 0.04}, {"pair": "Cu–Cu", "distance_Å": 5.09, "neighbours": 2, "J_meV": 0.01}, {"pair": "Cu–Cu", "distance_Å": 9.81, "neighbours": 2, "J_meV": -0.01}]}, "ground_state": {"method": "r²SCAN+U", "program": "dft", "energy_above_hull_meV_per_atom": 53, "magnetic_order": "ferromagnetic", "kind_of_order_is_decided_in_this_method": false}, "notes_on_the_results": {"notes": ["They are fitted to E = −Σ J e·e over pairs of unit vectors, so a positive J favours parallel spins. There are 5 couplings, out to 9.8 Å, which take in those of longer bonds. Of the couplings, 1 is too small to tell from none, and taken as none. The fit misses the energies by 0.01 meV per spin, where those energies span 3.3 meV per spin.", "All of one atom's couplings add up to: Cu +3.27 meV.", "Cooled in UppASD, the model ends in another collinear order, 0.02 meV per spin below this order. That gain is 1.2% of the cooled state's energy. In that state the Cu–Cu pairs at 9.81 Å that are parallel in this order have a mean cosine of −1.00. The gain is under twice what the fit misses its own energies by, so it doesn't show which state is really lower.", "In a classical Monte Carlo (UppASD) the cooled state orders at 2.7 K, against 13 K in mean field. Since that state isn't the collinear order that was calculated, neither of its temperatures is given as a value. In one direction its order has next to no stiffness, since its layers or chains are hardly coupled or since couplings cancel, and a lone layer or chain of such spins never quite orders. So the Monte Carlo's figure is only an estimate: the temperature at which the order spreads across the finite sample that was simulated, or across one of its layers. Whether and where the real crystal orders would depend on its anisotropy and on quantum fluctuations, which are left out.", "The remaining notes are on the crystal's structure and ground state.", "The magnetic order is undecided, since the lowest states are too close to rank with confidence."]}, "run_times": {"this_property": ["r²SCAN+U single point, 13 runs (spin-polarised): from 12 s (26 atoms, 36 k-points) to 28 s (52 atoms, 24 k-points) on 16 vCPUs (AMD EPYC), summing to 4.7 min.", "UppASD, classical Heisenberg Monte Carlo temperature scan with the model's ground state (2 spins and 8 couplings per cell, supercells of some thousands of spins): 31 s on 16 vCPUs (AMD EPYC).", "Together these used 84 vCPU-minutes."]}}